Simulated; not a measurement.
{"film": "amorphous InGaZnO₄ of low density (5.53 g/cm³)", "atoms_in_a_cell": {"In": 24, "Ga": 24, "Zn": 24, "O": 96}, "method": "Plane-wave PAW calculations in our DFT code, on periodic amorphous cells of about 72 metal atoms, which a learned potential quenched and r²SCAN relaxed. The other methods are single points there, and the nuclei are at rest. DD-PBE0 has 1/ε∞ of exact exchange, and HISS is a double range-separated hybrid. DD-RSH-CAM has Thomas and Fermi's range here, counting the d shells, which isn't fitted to ε(q) as the published method's is. In the gaps that share is 0.292 and that range 1.27 Å⁻¹, while for ε∞ DD-PBE0's share is 1.11 over r²SCAN's ε∞ of the cell. The structures are from the one k-point (¼, ¼, ¼), and the levels and masses from a 2×2×2 mesh that includes Γ. Permittivities are by perturbation theory, with the field on a shifted 2×2×2 mesh. The middle of the smooth cutoff is at 540 eV, or 510 in the hybrids and 570 in TASK, and the ageing's trials were at 330.", "film's_making": "The film is modelled by 8 cubic, periodic and stoichiometric cells of 168 atoms, with no surface and no hydrogen of their own. A learned potential cooled each from a melt, at 10 K/ps from 1,900 to 700 K, in a swollen box that it then released, which left it less dense, with wider voids. r²SCAN relaxed the cells to zero pressure, though a cube keeps a shear stress of about 1 GPa, and aged them: it put a vacancy (neutral, and +2) or a proton at each O, or a hydride beside each metal atom, relaxed, undid that and relaxed again, and kept any form that was over 0.04 eV lower with no O–O or metal–metal bond. A wider search can still find lower ones. A sputtered or ALD film isn't made so, and its structure may differ.", "definitions": "The gap is from the highest filled level to the lowest empty one. The former is a localised tail state, so it isn't a Tauc gap. An edge's zero is the electrostatic potential within 0.5 Å of the O nuclei, less the free atom's, as a mean. It depends on the PAW datasets, so only changes between films in one method mean anything. Those aren't band offsets, since the zero moves with O's neighbours, as a core level does. The mass is the mean of three at the conduction band's minimum, with no carriers. The ions' part is harmonic and at fixed strain, and one soft mode can raise it greatly, so a film's is its cells' median. A metal atom is bonded to each O within 2.65 Å for In, 2.4 for Ga and 2.5 for Zn. The number of atoms that a state is spread over is the inverse of the sum of their shares' squares. Bragg strength is the mean of the three largest |⟨exp(ik·r)⟩|², and crystal-like atoms are counted by Steinhardt's q₆, each for the more ordered of the cations and the anions. A cell that passed 0.35 or 25% was dropped.", "known_errors": "In one cell of InGaZnO₄, Γ alone gave gaps within 0.05 eV (1.1%) of this mesh's in r²SCAN, TASK, HSE06, PBE0, DD-RSH-CAM and G₀W₀, and finer meshes raised r²SCAN's ε∞ by 0.4%. G₀W₀'s gap there, at Γ, was 21% wider from HSE06 than from r²SCAN. Before any ageing, eight cells of InGaZnO₄ that were three times as large had mean gaps at Γ 11 ± 4% narrower in r²SCAN and 7 ± 2% in HSE06 than eight of this size (with standard errors). So the gap isn't converged in size, probably since a larger cell holds a deeper tail state. In r²SCAN those cells were 1.3 ± 0.8% denser, and their mean bonds 0.1 to 0.2% longer. For ten cells drawn at random across the films, r²SCAN in VASP (at 600 eV, with its own PAW datasets) gave gaps at Γ 1.2 to 2.7% narrower than our DFT code's, and pressures of 0.8 to 1.1 GPa, which our DFT code's stiffnesses turn into 0.8 to 1.2% more volume. With harder datasets, at 750 eV and Γ alone, one of them had −0.6 GPa.", "lab_check": "Against measured films, r²SCAN's densities of InGaZnO₄, In₂O₃ and Ga₂O₃ were 2.3% off and the peaks of six bond lengths 0.9% (root mean squares), within our bars of 5 and 2%. Ten measured gaps, of eight compositions from In:Ga:Zn 1:0:1 to Ga₂O₃, were compared with the nearest of ours. On average HSE06's were 21% too narrow, which misses our bar of 15%, r²SCAN's 56%, TASK's 25% and those of G₀W₀ on r²SCAN 6%, while HISS's were 8% too wide, DD-PBE0's 9% and DD-RSH-CAM's 34%. A measured gap is an extrapolated onset, which leaves out the tail states that set these. HSE06's changes with composition were off by 18% of the measured changes (0.14 eV), within our bar of 50%. With no bar set, for InGaZnO₄ and Ga₂O₃ the root of DD-PBE0's ε∞ was 3 to 5% under the refractive index at 620 to 980 nm, and that ε∞ with the ions' part was 1 and 10% over the static permittivity. The masses and edges weren't checked.", "cell": 1, "structure_in_r²SCAN": {"cube's_side_Å": 13.1141, "positions_Å": ["In 5.704 0.916 13.074", "In 4.790 3.617 5.053", "In 5.688 11.917 7.428", "In 9.413 6.318 0.397", "In 7.297 9.415 8.519", "In 8.877 2.952 7.205", "In 5.442 12.591 2.976", "In 6.058 10.067 4.766", "In 12.181 7.681 12.407", "In 0.918 0.199 4.984", "In 5.922 5.993 7.499", "In 10.832 0.470 9.629", "In 3.076 8.452 12.146", "In 10.573 10.397 11.884", "In 9.201 12.356 7.239", "In 11.021 5.341 6.332", "In 7.317 7.787 2.942", "In 1.437 0.422 9.156", "In 10.773 9.148 2.067", "In 9.873 0.409 12.891", "In 11.990 2.162 6.936", "In 3.372 3.764 8.863", "In 7.723 11.024 1.098", "In 2.353 2.089 11.783", "Ga 0.143 8.926 3.611", "Ga 7.590 4.553 2.906", "Ga 11.538 11.567 4.705", "Ga 7.258 3.444 0.035", "Ga 8.746 8.113 11.040", "Ga 4.769 9.916 1.056", "Ga 12.574 11.185 7.726", "Ga 7.995 1.536 10.414", "Ga 6.423 4.026 9.966", "Ga 1.111 5.408 10.864", "Ga 8.334 1.539 2.394", "Ga 4.284 6.684 1.671", "Ga 3.840 5.408 11.942", "Ga 2.591 0.919 1.845", "Ga 12.950 12.816 12.226", "Ga 2.248 5.118 3.615", "Ga 2.450 11.139 2.746", "Ga 4.461 7.064 4.684", "Ga 2.631 10.801 9.145", "Ga 6.745 1.127 5.279", "Ga 8.674 6.259 8.612", "Ga 10.556 3.434 3.829", "Ga 1.785 7.228 6.041", "Ga 11.582 0.688 2.295", "Zn 11.719 7.562 9.427", "Zn 11.959 8.194 6.355", "Zn 3.115 11.613 5.992", "Zn 6.456 7.469 13.108", "Zn 1.327 3.722 6.182", "Zn 0.338 5.612 8.148", "Zn 0.640 10.073 0.625", "Zn 2.915 11.980 12.332", "Zn 4.345 8.862 7.318", "Zn 8.785 10.949 3.984", "Zn 8.820 8.425 6.125", "Zn 4.685 3.103 2.088", "Zn 3.578 1.313 6.764", "Zn 1.907 4.186 0.874", "Zn 12.294 5.826 2.248", "Zn 9.868 6.625 3.824", "Zn 10.344 9.934 8.788", "Zn 6.086 2.146 7.749", "Zn 5.807 7.106 10.273", "Zn 0.481 2.783 3.327", "Zn 7.827 11.746 10.538", "Zn 4.620 0.406 10.166", "Zn 2.771 7.442 9.233", "Zn 0.622 9.866 10.842", "O 10.451 3.313 5.686", "O 5.385 4.000 8.204", "O 6.042 3.735 3.326", "O 3.585 10.631 7.609", "O 1.610 1.279 3.317", "O 7.559 2.658 8.953", "O 5.120 5.630 5.643", "O 8.703 13.068 9.360", "O 11.467 6.038 0.474", "O 7.834 1.697 0.602", "O 10.356 7.282 5.590", "O 3.065 12.285 10.065", "O 9.328 7.569 2.143", "O 0.287 2.196 5.395", "O 6.498 0.584 11.062", "O 2.058 11.637 4.443", "O 4.683 7.355 8.586", "O 11.939 9.457 7.755", "O 12.693 6.350 10.774", "O 7.935 6.740 12.139", "O 8.928 10.030 7.373", "O 11.184 5.172 3.796", "O 1.252 9.789 2.429", "O 1.010 8.534 12.542", "O 8.021 5.988 3.917", "O 1.643 5.505 5.299", "O 11.748 2.463 2.837", "O 11.825 9.846 0.404", "O 2.924 1.933 9.723", "O 7.063 8.495 10.315", "O 0.836 4.650 2.475", "O 5.476 3.040 0.321", "O 4.981 11.831 5.300", "O 6.552 9.238 0.993", "O 8.790 11.710 12.466", "O 2.442 9.234 10.101", "O 10.140 1.344 7.566", "O 2.257 12.306 1.311", "O 1.596 7.087 7.822", "O 3.767 8.306 1.051", "O 8.171 4.655 1.087", "O 2.597 6.578 11.013", "O 10.955 11.844 8.396", "O 4.266 10.765 2.639", "O 3.109 3.264 6.765", "O 4.949 0.674 8.167", "O 7.328 12.971 6.503", "O 9.831 11.934 5.232", "O 11.683 9.903 3.950", "O 11.981 9.127 10.649", "O 1.911 4.207 12.007", "O 3.940 10.351 12.570", "O 3.853 0.612 12.124", "O 12.646 1.149 8.644", "O 4.908 7.039 11.950", "O 4.923 1.559 5.361", "O 5.519 8.277 3.905", "O 8.850 3.108 3.239", "O 0.485 8.256 5.273", "O 4.627 4.359 10.648", "O 11.979 0.436 0.514", "O 3.423 8.040 5.821", "O 7.440 3.338 11.345", "O 3.526 5.329 0.665", "O 11.354 12.335 11.358", "O 6.052 12.211 0.897", "O 0.949 11.325 12.205", "O 7.101 0.809 3.527", "O 3.373 6.535 3.288", "O 9.421 4.893 7.684", "O 6.469 11.204 9.218", "O 12.315 12.819 3.612", "O 11.915 6.686 7.718", "O 10.018 8.284 12.437", "O 7.143 2.737 6.134", "O 6.977 11.191 3.268", "O 9.177 10.000 10.338", "O 2.114 2.285 0.731", "O 7.660 7.323 7.410", "O 2.122 0.113 6.897", "O 4.431 1.079 2.093", "O 0.815 11.364 8.959", "O 12.721 11.954 6.082", "O 6.108 6.519 1.707", "O 12.697 4.170 7.052", "O 9.727 1.573 11.178", "O 0.759 0.883 11.203", "O 9.434 10.670 2.160", "O 1.531 4.612 9.257", "O 6.025 9.722 6.842", "O 8.076 9.108 4.500", "O 9.725 7.273 9.662", "O 12.345 7.743 2.537", "O 7.037 5.697 9.400", "O 9.765 0.480 1.941", "O 3.332 3.666 3.512"], "greatest_shear_stress_from_being_held_cubic_GPa": 1.0}, "network_in_r²SCAN": {"percent_of_atoms_by_their_number_of_bonds": {"In": {"5": 46, "6": 54}, "Ga": {"4": 83, "5": 17}, "Zn": {"4": 83, "5": 17}, "O": {"3": 53, "4": 47}}, "bonds'_quartiles_Å": {"In–O": [2.104, 2.16, 2.244], "Ga–O": [1.83, 1.85, 1.882], "Zn–O": [1.945, 1.989, 2.039]}, "percent_of_linked_polyhedra_that_share": {"a corner": 80, "an edge": 19, "a face": 1}, "radius_of_a_cell's_widest_void_to_the_nuclei_Å": 3.1, "Bragg_strength": 0.2, "percent_of_crystal-like_atoms": 0, "mean_Bader_charges_e": {"In": 1.94, "Ga": 1.94, "Zn": 1.31, "O": -1.3}}, "edge_states_in_HSE06": {"highest_filled": {"atoms_that_it_is_spread_over": 11, "percent_on": {"In": 2, "Ga": 1, "Zn": 18, "O": 79}}, "lowest_empty": {"atoms_that_it_is_spread_over": 145, "percent_on": {"In": 23, "Ga": 11, "Zn": 14, "O": 51}}}, "warnings_on_these_values": ["permittivities: soft_polar_mode"], "values": {"gap, in eV": {"r²SCAN": 1.36, "TASK": 2.32, "HSE06": 2.53, "HISS": 3.42, "DD-PBE0": 3.65, "DD-RSH-CAM": 4.45, "G₀W₀ on r²SCAN": 3.04}, "valence edge against a reference at the O atoms, in eV": {"r²SCAN": -10.1, "TASK": -10.57, "HSE06": -10.99, "HISS": -11.99, "DD-PBE0": -11.71, "DD-RSH-CAM": -12.55}, "conduction edge against a reference at the O atoms, in eV": {"r²SCAN": -8.74, "TASK": -8.26, "HSE06": -8.45, "HISS": -8.57, "DD-PBE0": -8.07, "DD-RSH-CAM": -8.1}, "electron's effective mass, in m₀": {"r²SCAN": 0.256, "TASK": 0.317, "HSE06": 0.28}, "optical permittivity ε∞": {"r²SCAN": 3.85, "DD-PBE0": 3.44}, "ions' part of the static permittivity": {"r²SCAN": 7.5}, "density, in g/cm³": {"r²SCAN": 5.55}, "mean In–O bond, in Å": {"r²SCAN": 2.189}, "mean Ga–O bond, in Å": {"r²SCAN": 1.868}, "mean Zn–O bond, in Å": {"r²SCAN": 2.007}, "mean number of bonds of In": {"r²SCAN": 5.54}, "mean number of bonds of Ga": {"r²SCAN": 4.17}, "mean number of bonds of Zn": {"r²SCAN": 4.17}, "mean number of bonds of O": {"r²SCAN": 3.47}}, "ageing_in_r²SCAN": {"trials": 388, "of_which_lowered_the_cell": 5, "lower_forms_taken": 3, "each_cell's_fall_in_energy_eV": [0.8], "like_trials_afterwards_at_random_sites": 24, "falls_of_over_0.04_eV_in_those": []}, "note_on_the_runs": "A run of the ageing, or of its test, holds dozens to hundreds of relaxations, of which only the longest gives the steps and atoms below. A figure in a warning there is one run's.", "run_times": ["anneals by molecular dynamics, and relaxations with a learned potential, and not DFT, 7 runs (168 atoms): 155 to 1,146 s each on one shared H100.", "r²SCAN relaxation of the atoms and the volume, in our DFT code, 2 runs (168 atoms): 13 to 16 s each on one H200.", "r²SCAN relaxations that age the cell, in our DFT code, 2 runs (167 to 169 atoms): 309 to 1,213 s each on one H200.", "permittivities by perturbation theory, in r²SCAN and then DD-PBE0, in our DFT code (168 atoms): 185 s on one H200.", "single points in r²SCAN, TASK, HSE06, HISS, DD-PBE0, DD-RSH-CAM, with the search for lower states, in our DFT code (168 atoms): 204 s on one H200.", "G₀W₀ on r²SCAN, in our DFT code (168 atoms): 42 s on one H200.", "effective masses by perturbation theory, in r²SCAN, TASK and HSE06, in our DFT code (168 atoms): 39 s on one H200.", "r²SCAN relaxations that test the cell's ageing, in our DFT code (167 atoms): 100 s on one H200."]}